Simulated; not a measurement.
{"formula": "Ti4IrZn", "space_group": "C2/m", "property": "Mössbauer parameters", "of": {"nucleus": "193Ir"}, "method": {"name": "r²SCAN", "program": "dft", "known_error": "These runs use's own PAW data, which differ from the ground state's."}, "notes": ["Spin–orbit coupling is left out, which can move the gradients at and beside Ir. In our tests it moved some heavy elements' by next to nothing, and Bi's in Bi₂Se₃ by over half."], "structure": {"cell": {"a": 10.416, "b": 3.064, "c": 6.164, "beta": 107.33}, "sites": [["Ti", "4i", 0.3382, 0, 0.1655], ["Ti", "4i", 0.339, 0, 0.6738], ["Ir", "2a", 0, 0, 0], ["Zn", "2c", 0, 0, 0.5]], "relaxed_in": "r²SCAN", "starting_structure": "a calculated one from the Alexandria database"}, "values": {"sites": {"Ir": {"isomer_shift_mm_per_s": 1.86, "quadrupole_splitting_mm_per_s": -1.66, "Vzz_1e21_V_per_m2": -10.7, "asymmetry": 0.0, "Vzz_axis": "at 56° to its shortest bond (to Ti)"}}}, "ground_state": {"method": "r²SCAN", "program": "dft", "energy_above_hull_meV_per_atom": 31, "magnetic_order": "none"}, "notes_on_the_results": {"notes": ["The parameters are for atoms at rest. Velocities are for the γ ray of 73 keV. The splitting has the sign of eQVzz, for the ground level's tabulated quadrupole moment Q of +751 mb (Stone, IAEA, INDC(NDS)-0833, 2021).", "By Löwdin's projections in the DFT code, Ir's d orbitals hold 8.03 electrons, and dxy + dx²−y² − (dxz + dyz)/2 − dz² is +0.06, with z along the axis of Vzz. These counts move charge from anions to cations, so they compare only between sites with like neighbours, and to about 0.03 electron. A positive imbalance makes Vzz more positive, but uneven p orbitals, which aren't counted, often outweigh it.", "The isomer shift is against Ir metal, from the density at the nucleus by a straight line that is fitted to the measured shifts of 7 sites. So few sites make the known error itself unsure, and five of them are complex ions, which we calculated in salts of our own choice."]}, "run_times": {"this_property": ["r²SCAN single point with electric field gradients (6 atoms, 4,320 k-points): 2.8 min on 4 vCPUs (Intel Xeon).", "r²SCAN single point with electric field gradients on a coarser k-mesh as a check (6 atoms, 2,112 k-points): 1.9 min on 4 vCPUs (Intel Xeon).", "r²SCAN single point (6 atoms, 972 k-points): 59 s on 4 vCPUs (Intel Xeon).", "Together these used 23 vCPU-minutes."]}}